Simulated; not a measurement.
{"material": "amorphous SiO₂/largely crystalline HfO₂ with an oxide layer of 75% Ag and 25% Ti", "family": "dipole layers between amorphous silica and largely crystalline hafnia", "design": {"dopant": "Ag", "codopant": "Ti", "share": 25}, "added_cations_1e14_per_cm2": {"Ag": 5.44, "Ti": 1.81}, "method": "Learned potentials made this structure. NEP89 quenched the two films, and PET-MAD relaxed them, and then, with every mass set to 25 u, melted the middle of the stack at 5000 K, held it at 3200 K for 4.5 ps, cooled it to 1400 K in 9 ps and then to 100 K, and relaxed it. r²SCAN at 500 eV (PAW, Γ point, dipole correction) then relaxed it for up to 12 steps, towards 0.12 eV/Å. Atoms tagged 0 stayed where the potentials put them, and those tagged 2 moved as one body. The undoped stacks' and crystalline oxides' values were calculated beforehand in the DFT code, with the same PAW files. A threshold shift is the vacuum step of a blank, which is the same stack with a layer of HfO₂, less this stack's.", "check_against_measurements": "This method missed its check: for six elements, differences between mean shifts were 0.32 V off, where 0.25 was allowed and predicting no change gives 0.44. That supports a large change's direction, and not its size. The other quantities are unchecked. No measured shift was compared for Ag. Measured with Ti alone, in other stacks: about +0.25 V for 1 nm of its oxide (Maeng et al., Applied Physics Letters 96, 082905, 2010).", "limits": "There is no silicon channel, gate metal or fixed charge, and the layer was put at the interface by hand. The potentials have no explicit long-range electrostatics. PET-MAD's energies favour large dipoles more than r²SCAN's do, so it probably exaggerates differences between layers. The slab's free faces can set its gap. The melt's height is fixed by an assumed volume for each oxide, which the added thickness mostly repeats.", "note": "This is one small glass. Its step scatters from glass to glass by 0.6 to 1.2 V, depending on the layer, so only the mean of many is a prediction. A state's shares are as the DFT code divides it among the atoms, and another division would give other shares.", "zero_of_the_shifts": "The blank only adds HfO₂ to HfO₂, which should shift nothing, yet its vacuum step lies 0.26 ± 0.05 V from that of the stack with no layer, for an unknown cause. So the zero of these shifts is unsure by about that much, and those from the blank were mostly more negative than the measured ones.", "threshold_shift_of_all_cells_V": {"mean": -0.882, "standard_error": 0.079, "cells": 122, "mean_from_the_stack_with_no_layer": -0.603}, "r2SCAN": {"vacuum_step_hafnia_less_silica_eV": -0.286, "slab_gap_eV": 2.722, "highest_filled_state_shares": {"Si": 0.02, "O": 0.41, "Hf": 0.0, "Ag": 0.56, "Ti": 0.0}, "lowest_empty_state_shares": {"Si": 0.05, "O": 0.42, "Hf": 0.01, "Ag": 0.38, "Ti": 0.14}, "threshold_shift_V": -0.955, "largest_force_left_eV_per_angstrom": 0.352, "dopants": {"Ag": {"effective_coordination_number": 2.65, "oxygen_bond_angstrom": 2.272, "share_of_its_oxygens_on_Si": 0.82, "share_of_its_oxygens_on_Hf": 0.27}, "Ti": {"effective_coordination_number": 4.6, "oxygen_bond_angstrom": 1.871, "share_of_its_oxygens_on_Si": 0.44, "share_of_its_oxygens_on_Hf": 0.67}}, "Si_O_Si_bridges": 41, "oxygens_on_one_Si": 14, "O_O_bonds": 0}, "structure_from_the_learned_potentials": {"cell_angstrom": [10.5, 10.5, 29.0], "elements": "Si Si O O O O Si Si O Si Si Si O O Si O O O O O Si Si Si O Si Si O O Si Si O Si O O O O O Si Si O O O O O O O O O O O Si O Si O O O Si O O O Si O O O O O O O O Si Si O O O O O Hf Hf Hf O O O Hf O O O O O Hf O Hf O Hf O O O O Hf O O Hf O Hf Hf Hf O O Hf Hf O Hf O O O O O Hf O O O O O Hf Hf Hf O Hf O Hf O O O O O O Hf O O O O O Hf O Hf Ag O Ag Ag Ag O O O Ag Ti O Ag O Ti O", "tags": "111011101000100000101010100111110001000011100110010010100101111001100101112111111212122221212121122212221112112222121112212121122211112222221121111111111111111", "positions_angstrom": [[0.255, 0.168, 11.243], [8.211, 0.996, 9.447], [1.795, 5.679, 9.731], [2.651, 1.291, 7.447], [2.292, 9.985, 13.723], [7.391, 9.25, 12.727], [3.165, 8.779, 13.112], [8.625, 1.405, 6.338], [9.132, 7.312, 11.894], [2.862, 2.906, 7.378], [1.826, 6.92, 8.731], [10.411, 3.842, 6.288], [2.224, 7.448, 12.936], [6.499, 3.457, 7.611], [7.624, 4.631, 7.655], [4.256, 3.054, 6.456], [7.015, 5.874, 6.832], [8.949, 10.359, 5.915], [4.446, 8.614, 14.09], [7.37, 8.236, 5.79], [7.473, 9.797, 14.279], [3.783, 0.12, 7.485], [2.72, 4.433, 10.162], [3.461, 9.398, 6.454], [7.642, 7.849, 11.972], [7.291, 8.768, 8.996], [8.755, 1.414, 7.981], [8.328, 4.961, 13.607], [9.749, 4.475, 12.96], [7.997, 3.918, 10.532], [8.894, 10.476, 14.509], [1.229, 2.843, 14.737], [2.096, 7.242, 5.585], [6.136, 8.044, 8.106], [7.091, 1.838, 5.852], [2.362, 2.901, 13.55], [9.135, 4.276, 7.201], [0.604, 6.722, 6.072], [6.324, 7.329, 6.642], [3.176, 3.6, 8.836], [0.684, 1.426, 12.194], [0.146, 9.425, 12.275], [7.653, 2.372, 10.115], [7.843, 4.937, 9.219], [9.776, 2.42, 5.706], [7.172, 7.989, 10.392], [1.763, 8.244, 9.629], [1.421, 3.504, 6.871], [3.222, 7.095, 7.908], [9.348, 3.948, 11.43], [3.409, 7.758, 6.429], [8.639, 8.682, 8.037], [6.828, 5.178, 13.02], [4.869, 7.239, 5.921], [3.515, 9.122, 11.477], [10.0, 7.893, 5.807], [8.78, 8.806, 6.388], [1.504, 0.092, 10.218], [7.026, 10.352, 9.244], [6.805, 4.362, 11.551], [2.108, 2.262, 12.068], [5.66, 4.598, 13.928], [1.772, 3.475, 11.05], [5.224, 0.85, 7.26], [3.758, 9.966, 8.946], [10.375, 3.491, 14.074], [4.009, 4.959, 10.952], [0.204, 5.249, 5.451], [0.657, 6.54, 7.689], [2.704, 9.509, 10.112], [5.748, 2.313, 6.739], [9.381, 0.404, 10.4], [3.154, 1.132, 18.231], [5.611, 2.552, 19.704], [7.811, 2.557, 23.543], [0.585, 0.868, 17.912], [1.943, 5.762, 18.182], [4.992, 4.44, 19.258], [4.831, 7.976, 19.412], [0.859, 5.998, 19.91], [0.786, 1.367, 15.157], [2.561, 6.062, 23.537], [9.788, 4.131, 19.55], [10.252, 2.56, 23.486], [8.932, 9.49, 19.203], [7.813, 6.056, 23.538], [2.554, 9.561, 23.54], [10.206, 7.813, 21.529], [8.957, 7.809, 23.116], [6.184, 0.31, 14.601], [6.37, 9.557, 22.016], [0.848, 2.567, 19.905], [8.958, 0.806, 23.118], [3.468, 8.949, 16.889], [7.483, 4.304, 21.726], [6.627, 6.739, 12.599], [3.706, 6.339, 19.004], [3.704, 0.808, 23.116], [4.956, 0.807, 21.531], [7.486, 0.805, 21.73], [1.763, 2.581, 17.911], [4.957, 7.806, 21.529], [3.704, 7.81, 23.113], [3.707, 4.309, 23.118], [9.877, 0.772, 19.486], [8.778, 5.966, 19.476], [0.456, 4.275, 17.983], [1.121, 6.062, 22.01], [10.052, 7.805, 19.416], [6.152, 6.193, 19.868], [6.371, 6.056, 22.015], [7.484, 7.808, 21.728], [4.956, 4.307, 21.533], [10.208, 0.808, 21.53], [0.858, 9.592, 19.894], [10.253, 6.061, 23.483], [5.206, 9.222, 16.009], [3.557, 9.488, 19.487], [0.808, 9.331, 16.268], [2.234, 7.812, 21.722], [2.236, 0.811, 21.724], [6.103, 9.575, 19.93], [6.37, 2.554, 22.016], [7.31, 6.37, 18.103], [1.118, 9.562, 22.011], [7.121, 8.634, 15.367], [4.94, 0.649, 19.213], [10.248, 9.562, 23.485], [1.121, 2.56, 22.013], [2.559, 2.561, 23.542], [10.326, 7.886, 14.453], [9.173, 7.261, 17.356], [8.777, 2.453, 19.313], [1.411, 6.23, 16.269], [4.995, 9.557, 23.483], [8.958, 4.305, 23.113], [5.001, 2.557, 23.49], [5.003, 6.061, 23.489], [7.806, 9.557, 23.549], [2.235, 4.31, 21.726], [1.943, 3.381, 16.07], [0.399, 10.129, 14.432], [10.207, 4.306, 21.528], [2.052, 9.777, 18.045], [7.842, 9.871, 17.349], [3.423, 1.487, 11.571], [3.552, 5.515, 13.294], [5.064, 2.918, 11.548], [5.996, 2.541, 14.478], [3.155, 3.981, 18.511], [6.326, 4.728, 17.772], [1.146, 7.784, 18.165], [4.748, 0.593, 12.985], [0.228, 7.547, 16.303], [5.64, 0.166, 17.4], [5.25, 6.495, 10.068], [0.37, 5.613, 12.787], [0.299, 7.422, 12.773], [5.948, 7.803, 17.667]]}, "structure_after_r2SCAN": {"cell_angstrom": [10.5, 10.5, 29.0], "elements": "Si Si O O O O Si Si O Si Si Si O O Si O O O O O Si Si Si O Si Si O O Si Si O Si O O O O O Si Si O O O O O O O O O O O Si O Si O O O Si O O O Si O O O O O O O O Si Si O O O O O Hf Hf Hf O O O Hf O O O O O Hf O Hf O Hf O O O O Hf O O Hf O Hf Hf Hf O O Hf Hf O Hf O O O O O Hf O O O O O Hf Hf Hf O Hf O Hf O O O O O O Hf O O O O O Hf O Hf Ag O Ag Ag Ag O O O Ag Ti O Ag O Ti O", "tags": "111011101000100000101010100111110001000011100110010010100101111001100101112111111212122221212121122212221112112222121112212121122211112222221121111111111111111", "positions_angstrom": [[0.223, 0.201, 11.19], [8.172, 1.021, 9.438], [1.788, 5.689, 9.73], [2.651, 1.291, 7.447], [2.282, 10.069, 13.619], [7.482, 9.301, 12.633], [3.073, 8.804, 13.017], [8.625, 1.405, 6.338], [9.12, 7.299, 11.655], [2.862, 2.906, 7.378], [1.826, 6.92, 8.731], [10.411, 3.842, 6.288], [2.121, 7.495, 12.866], [6.499, 3.457, 7.611], [7.624, 4.631, 7.655], [4.256, 3.054, 6.456], [7.015, 5.874, 6.832], [8.949, 10.359, 5.915], [4.343, 8.532, 13.977], [7.37, 8.236, 5.79], [7.47, 9.884, 14.179], [3.783, 0.12, 7.485], [2.694, 4.433, 10.155], [3.461, 9.398, 6.454], [7.653, 7.877, 11.916], [7.291, 8.768, 8.996], [8.755, 1.414, 7.981], [8.345, 4.979, 13.586], [9.742, 4.488, 12.888], [7.949, 3.929, 10.521], [8.904, 10.572, 14.438], [1.303, 2.959, 14.628], [2.096, 7.242, 5.585], [6.136, 8.044, 8.106], [7.091, 1.838, 5.852], [2.417, 2.897, 13.442], [9.135, 4.276, 7.201], [0.604, 6.722, 6.072], [6.324, 7.329, 6.642], [3.176, 3.6, 8.836], [0.677, 1.426, 12.175], [0.119, 9.46, 12.205], [7.58, 2.392, 10.088], [7.843, 4.937, 9.219], [9.776, 2.42, 5.706], [7.068, 8.001, 10.382], [1.735, 8.26, 9.601], [1.421, 3.504, 6.871], [3.222, 7.095, 7.908], [9.31, 3.92, 11.395], [3.409, 7.758, 6.429], [8.639, 8.682, 8.037], [6.833, 5.213, 13.022], [4.869, 7.239, 5.921], [3.486, 9.122, 11.414], [10.0, 7.893, 5.807], [8.78, 8.806, 6.388], [1.458, 0.117, 10.147], [7.026, 10.352, 9.244], [6.785, 4.414, 11.552], [2.105, 2.246, 11.976], [5.666, 4.69, 13.962], [1.713, 3.451, 10.974], [5.224, 0.85, 7.26], [3.758, 9.966, 8.946], [10.405, 3.486, 13.97], [3.949, 4.965, 10.99], [0.204, 5.249, 5.451], [0.657, 6.54, 7.689], [2.664, 9.537, 10.068], [5.748, 2.313, 6.739], [9.35, 0.462, 10.384], [2.829, 0.812, 17.854], [5.293, 2.272, 19.382], [7.419, 2.263, 23.14], [0.26, 0.502, 17.593], [1.621, 5.347, 17.702], [4.595, 4.143, 18.898], [4.424, 7.722, 18.865], [0.532, 5.635, 19.45], [0.923, 1.486, 15.246], [2.169, 5.768, 23.134], [9.464, 3.793, 19.132], [9.861, 2.266, 23.083], [8.63, 9.163, 18.887], [7.421, 5.762, 23.136], [2.162, 9.267, 23.138], [9.814, 7.519, 21.127], [8.565, 7.515, 22.713], [6.184, 0.379, 14.412], [5.978, 9.263, 21.613], [0.478, 2.25, 19.491], [8.566, 0.512, 22.715], [3.47, 8.488, 17.016], [7.092, 4.01, 21.324], [6.68, 6.789, 12.634], [3.373, 5.976, 18.547], [3.313, 0.514, 22.713], [4.565, 0.513, 21.129], [7.094, 0.511, 21.327], [1.429, 2.218, 17.464], [4.565, 7.512, 21.126], [3.313, 7.516, 22.71], [3.315, 4.015, 22.715], [9.514, 0.492, 19.11], [8.446, 5.626, 19.09], [0.083, 3.89, 17.517], [0.729, 5.768, 21.607], [9.727, 7.45, 19.009], [5.785, 5.922, 19.434], [5.979, 5.762, 21.612], [7.093, 7.514, 21.325], [4.565, 4.013, 21.13], [9.816, 0.514, 21.128], [0.519, 9.274, 19.528], [9.862, 5.767, 23.08], [5.104, 8.973, 15.847], [3.2, 9.276, 19.351], [0.86, 9.138, 15.955], [1.843, 7.518, 21.319], [1.844, 0.517, 21.322], [5.734, 9.281, 19.485], [5.978, 2.26, 21.613], [6.972, 5.992, 17.745], [0.726, 9.268, 21.608], [7.079, 8.691, 15.212], [4.568, 0.397, 18.931], [9.857, 9.268, 23.083], [0.73, 2.266, 21.61], [2.168, 2.267, 23.139], [10.066, 7.944, 14.217], [8.928, 7.003, 17.021], [8.414, 2.148, 18.876], [1.031, 6.01, 15.825], [4.604, 9.263, 23.081], [8.566, 4.012, 22.711], [4.61, 2.263, 23.087], [4.611, 5.767, 23.086], [7.414, 9.263, 23.146], [1.844, 4.016, 21.324], [2.018, 3.582, 15.916], [0.394, 10.215, 14.365], [9.816, 4.012, 21.125], [1.782, 9.475, 17.883], [7.431, 9.917, 17.322], [3.395, 1.468, 11.439], [3.513, 5.552, 13.351], [5.043, 2.962, 11.525], [5.923, 2.59, 14.479], [2.748, 3.585, 18.318], [5.942, 4.396, 17.38], [0.879, 7.48, 17.81], [4.76, 0.653, 12.868], [-0.02, 7.391, 16.009], [5.308, 0.043, 17.058], [5.013, 6.763, 10.406], [0.35, 5.627, 12.68], [0.215, 7.446, 12.63], [5.805, 7.53, 17.253]]}, "run_times": ["melt and quench of 2 cells with the learned potential PET-MAD, 64 runs (159 atoms): 2,038 to 5,096 s each on 4 vCPUs (AMD EPYC, Intel Xeon).", "r²SCAN relaxation, 122 runs (159 atoms): 91 to 1,051 s each on 16 vCPUs (AMD EPYC, Intel Xeon).", "HSE06 single point, 4 runs (159 atoms): 439 to 852 s each on 16 vCPUs (AMD EPYC, Intel Xeon)."]}